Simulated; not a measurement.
{"formula": "Ca5ZnIn4", "space_group": "P4/mmm", "property": "electric field gradients and quadrupole couplings", "method": {"name": "r²SCAN", "program": "dft", "known_error": "In our tests on 74 crystals, 83 quadrupole couplings of various elements lay typically 10% from the measured ones, and within 25% four times in five, though small ones can be far off."}, "notes": ["Spin–orbit coupling is left out, which can move the gradients at and beside In. In our tests it moved some heavy elements' by next to nothing, and Bi's in Bi₂Se₃ by over half."], "caution": "Some of these results are doubtful; see the notes after them.", "values": {"sites": null}, "structure": {"cell": {"a": 3.793, "c": 19.136}, "sites": [["Ca", "1a", 0, 0, 0], ["Ca", "2g", 0, 0, 0.2044], ["Ca", "2g", 0, 0, 0.4082], ["Zn", "1d", 0.5, 0.5, 0.5], ["In", "2h", 0.5, 0.5, 0.1018], ["In", "2h", 0.5, 0.5, 0.3061]], "relaxed_in": "r²SCAN", "starting_structure": "a calculated one from the Alexandria database"}, "ground_state": {"method": "r²SCAN", "program": "dft", "energy_above_hull_meV_per_atom": 18, "magnetic_order": "none"}, "notes_on_the_results": {"notes": ["The gradients are for atoms at rest. Vzz is the tensor's principal value of largest size, in 10²¹ V/m², and η its asymmetry. C_Q is the size of eQVzz/h, for ¹¹⁵In, which has spin 9/2 and Q = +772 mb (Stone, IAEA, INDC(NDS)-0833, 2021). A site's number counts its element's sites in the structure's order. None is given as a value, since a gradient at In didn't settle.", "The gradient at In1 didn't settle, since its Vzz of about −0.10 changes by 0.12 on a coarser mesh of k-points.", "At In2, Vzz = −2.52 along c (towards a neighbouring Zn) and η = 0, so ¹¹⁵In has C_Q = 47.0 MHz and its highest NQR line at 7.83 MHz.", "By Löwdin's projections, In2's p orbital along the axis of Vzz holds 0.89 electrons, and the two across it 0.78 each on average. These counts move charge from anions to cations, so they compare only between sites with like neighbours, and to about 0.03 electron. In our tests an imbalance of under 0.2 electron followed the gradient poorly.", "Vzz at other sites: Ca1 −0.01, Ca2 −0.04, Ca3 +0.12, Zn +1.26.", "At another element's site that isn't called unsure, a coarser mesh of k-points may change the gradient by up to a quarter, or by 0.04 × 10²¹ V/m² where it is small."]}, "run_times": {"this_property": ["r²SCAN single point with electric field gradients, 2 runs (10 atoms): 10 s (676 k-points) and 18 s (1,350 k-points) on 16 vCPUs (AMD EPYC).", "r²SCAN single point (10 atoms, 324 k-points): 25 s on 4 vCPUs (AMD EPYC).", "Together these used 9.1 vCPU-minutes."]}}